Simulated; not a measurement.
{"formula": "Tl2U3NpO12", "space_group": "R-3m", "property": "magnetic ordering temperature, exchange couplings and magnons", "method": {"name": "r²SCAN+U (U = 1 eV on uranium and 1 eV on Np) fit to collinear orders' energies, with a classical Monte Carlo", "program": "The DFT code and UppASD 6.0.2", "known_error": "Our tests had too few crystals with such spins to give its error."}, "notes": ["These values belong to the calculated collinear order, which may well not be the real one, and another order would have others.", "The couplings are from the energies of collinear orders, with the relaxed crystal held. 6 runs were made, in cells of up to 36 atoms. The k-meshes have 15 to 18 points.", "The Curie–Weiss temperature is much rougher than an ordering temperature, and can have the wrong sign where couplings compete.", "With the same couplings, quantum spins S would have mean-field and Curie–Weiss temperatures (S + 1)/S times as large as these classical ones.", "With a U the couplings and magnons may still be too strong. Classical spins order too low, which can hide that in the temperature.", "The remaining notes are on the crystal's structure and ground state.", "The ground state's moments on neptunium are the spins alone, without the orbital moments that spin–orbit coupling brings. The real moments on neptunium, and their order, may be quite different, or they may vanish.", "In our tests on UO₂, CeO₂ and CeF₃, the gap in r²SCAN+U was about 1 to 3 eV too narrow (against the measured gaps in Chen and Kaltsoyannis, J. Phys. Chem. C 126, 11426, 2022; Lukens et al., Chemical Science, 2023; and Itoh et al., Journal of Luminescence, 2009).", "With spin–orbit coupling a gap in r²SCAN+U is usually too narrow, so it needn't be nearer the real one than the gap without.", "r²SCAN+U can choose the wrong magnetic order, or give one to a crystal that really has none."], "caution": "Some of these results are doubtful; see the notes after them.", "structure": {"cell": {"a": 8.045, "c": 19.369}, "sites": [["Tl", "6c", 0, 0, 0.3173], ["U", "9d", 0.5, 0, 0.5], ["Np", "3a", 0, 0, 0], ["O", "18h", 0.1188, 0.8812, 0.1896], ["O", "18h", 0.1317, 0.8683, 0.934]], "relaxed_in": "r²SCAN+U (U = 1 eV on uranium and 1 eV on Np)", "starting_structure": "a calculated one from the Alexandria database"}, "values": {"curie_temperature_K": null}, "ground_state": {"method": "r²SCAN+U", "program": "dft", "energy_above_hull_meV_per_atom": 65, "magnetic_order": "ferromagnetic", "kind_of_order_is_decided_in_this_method": false}, "notes_on_the_results": {"notes": ["Because of the f moments of Np, none of the figures below is given as a value.", "They are fitted to E = −Σ J e·e over pairs of unit vectors, so a positive J favours parallel spins. There are 2 couplings, out to 8.0 Å, which take in those of longer bonds. The fit misses the energies by 0.00 meV per spin, where those energies span 1.1 meV per spin. The spins are Np 3.0 μB, by the orders' net moments. Spin–orbit coupling is left out, and the functional describes the f moments of Np badly, so what follows may be far from the truth.", "The chief couplings in meV, each with the first atom's number of such neighbours: Np–Np +0.18 (6 at 7.95 Å), +0.01 (6 at 8.05 Å).", "All of one atom's couplings add up to: Np +1.14 meV.", "In the model this order is stable against every small turn, so no spiral, canting or other order lies lower.", "In a classical Monte Carlo (UppASD) it orders at 3.2 K, against 4.4 K in mean field. The Curie–Weiss temperature is +4.4 K for these classical spins.", "Magnons, by UppASD's linear spin-wave theory without anisotropy: their band is 1.5 meV wide, and the stiffness D of ħω = Dq² is 6.6 meV Å², the geometric mean of three principal values that run from 4.4 to 15. That is an exchange stiffness A of 0.02 pJ/m.", "The remaining notes are on the crystal's structure and ground state.", "The magnetic order is undecided, since the lowest states are too close to rank with confidence. The spins lie 8.0 Å or more apart and hardly couple, so they would be paramagnetic at all but the lowest temperatures."]}, "run_times": {"this_property": ["r²SCAN+U single point, 4 runs (36 atoms, spin-polarised): from 40 s to 87 s (both of those: 18 k-points) on 16 vCPUs, summing to 4.5 min.", "r²SCAN+U single point, 2 runs (36 atoms, 16 k-points, spin-polarised): 2.4 to 2.5 min each on 4 vCPUs (Intel Xeon).", "UppASD, classical Heisenberg Monte Carlo temperature scan with the model's ground state and spin waves (1 spin and 6 couplings per cell, supercells of some thousands of spins): 23 s on 16 vCPUs (AMD EPYC).", "Together these used 99 vCPU-minutes."]}}